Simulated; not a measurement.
{"formula": "MgRhZn", "space_group": "Imma", "property": "electric field gradients and quadrupole couplings", "method": {"name": "r²SCAN", "program": "dft", "known_error": "In our tests on 74 crystals, 83 quadrupole couplings of various elements lay typically 10% from the measured ones, and within 25% four times in five, though small ones can be far off."}, "notes": ["The gradients are for atoms at rest. Vzz is the tensor's principal value of largest size. A coupling is the size of eQVzz/h, for the isotope's tabulated quadrupole moment Q (Stone, IAEA, INDC(NDS)-0833, 2021)."], "caution": "Some of these results are doubtful; see the notes after them.", "structure": {"cell": {"a": 4.911, "b": 5.626, "c": 6.772}, "sites": [["Mg", "4e", 0, 0.25, 0.6362], ["Rh", "4a", 0, 0, 0], ["Zn", "4c", 0.25, 0.25, 0.25]], "relaxed_in": "r²SCAN", "starting_structure": "a calculated one from the Alexandria database"}, "values": {"sites": {"Mg": {"Vzz_1e21_V_per_m2": 0.89, "asymmetry": 0.8, "isotope": "25Mg", "quadrupole_coupling_size_MHz": 4.3, "highest_NQR_line_MHz": 1.18}, "Rh": {"Vzz_1e21_V_per_m2": -14.9, "asymmetry": 0.03}, "Zn": {"Vzz_1e21_V_per_m2": -9.92, "asymmetry": 0.83, "Vzz_axis": "at 51° to its shortest bond (to Zn)", "isotope": "67Zn", "quadrupole_coupling_size_MHz": 29.3, "highest_NQR_line_MHz": 7.95}}}, "ground_state": {"method": "r²SCAN", "program": "dft", "energy_above_hull_meV_per_atom": 8, "magnetic_order": "none"}, "notes_on_the_results": {"notes": ["At Mg and Rh, a coarser mesh of k-points may change the gradient by up to a quarter, or by 0.04 × 10²¹ V/m² where it is small.", "Where the asymmetry is near 1, Vzz's sign and axis say little."]}, "run_times": {"this_property": ["r²SCAN single point with electric field gradients, 2 runs (6 atoms): 7 s (13×13×13 k-mesh) and 15 s (4,320 k-points) on 16 vCPUs (AMD EPYC)."]}}